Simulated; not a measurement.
{"formula": "KZrPS5", "space_group": "C2/m", "property": "electric field gradients and quadrupole couplings", "method": {"name": "r²SCAN+rVV10", "program": "dft", "known_error": "In our tests on 74 crystals, 83 quadrupole couplings of various elements lay typically 10% from the measured ones, and within 25% four times in five, though small ones can be far off."}, "notes": ["The gradients are for atoms at rest. Vzz is the tensor's principal value of largest size. A coupling is the size of eQVzz/h, for the isotope's tabulated quadrupole moment Q (Stone, IAEA, INDC(NDS)-0833, 2021). A site's number counts its element's sites in the structure's order.", "The remaining notes are on the crystal's structure and ground state.", "The gap in r²SCAN+rVV10 is typically 20 to 30% too narrow, by our tests."], "caution": "Some of these results are doubtful; see the notes after them.", "structure": {"cell": {"a": 17.872, "b": 7.443, "c": 6.305, "beta": 98.11}, "sites": [["K", "4i", 0.2261, 0, 0.2298], ["Zr", "4g", 0, 0.2282, 0], ["P", "4i", 0.363, 0, 0.7793], ["S", "4i", 0.0633, 0, 0.8139], ["S", "4i", 0.2509, 0, 0.7415], ["S", "4i", 0.4093, 0, 0.1043], ["S", "8j", 0.092, 0.2775, 0.3482]], "relaxed_in": "r²SCAN+rVV10", "starting_structure": "a guess, made by putting other elements into another crystal's structure, and relaxing or resizing it with learned potentials"}, "values": {"sites": {"K": {"Vzz_1e21_V_per_m2": -1.8, "asymmetry": 0.11, "Vzz_axis": "towards a neighbouring S", "isotope": "39K", "quadrupole_coupling_size_MHz": 2.62, "highest_NQR_line_MHz": 1.31}, "Zr": {"Vzz_1e21_V_per_m2": 3.85, "asymmetry": 0.77, "isotope": "91Zr", "quadrupole_coupling_size_MHz": 16.4, "highest_NQR_line_MHz": 4.5}, "P": {"Vzz_1e21_V_per_m2": -2.78, "asymmetry": 0.85}, "S1": {"Vzz_1e21_V_per_m2": 2.59, "asymmetry": 0.03, "isotope": "33S", "quadrupole_coupling_size_MHz": 4.35, "highest_NQR_line_MHz": 2.17}, "S2": {"Vzz_1e21_V_per_m2": 18.4, "asymmetry": 0.02, "isotope": "33S", "quadrupole_coupling_size_MHz": 30.8, "highest_NQR_line_MHz": 15.4}, "S3": {"Vzz_1e21_V_per_m2": 14.5, "asymmetry": 0.04, "isotope": "33S", "quadrupole_coupling_size_MHz": 24.3, "highest_NQR_line_MHz": 12.1}, "S4": {"Vzz_1e21_V_per_m2": 16.5, "asymmetry": 0.21, "isotope": "33S", "quadrupole_coupling_size_MHz": 27.7, "highest_NQR_line_MHz": 14.0}}}, "ground_state": {"method": "r²SCAN+rVV10", "program": "dft", "energy_above_hull_meV_per_atom": 0, "magnetic_order": "none"}, "notes_on_the_results": {"notes": ["Where the asymmetry is near 1, Vzz's sign and axis say little."]}, "run_times": {"this_property": ["r²SCAN+rVV10 single point with electric field gradients (16 atoms, 96 k-points): 8 s on 16 vCPUs (AMD EPYC)."]}}